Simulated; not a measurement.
{"formula": "CaMgZn", "space_group": "Pnma", "property": "electric field gradients and quadrupole couplings", "method": {"name": "r²SCAN", "program": "dft", "known_error": "In our tests on 74 crystals, 83 quadrupole couplings of various elements lay typically 10% from the measured ones, and within 25% four times in five, though small ones can be far off."}, "notes": ["The gradients are for atoms at rest. Vzz is the tensor's principal value of largest size. A coupling is the size of eQVzz/h, for the isotope's tabulated quadrupole moment Q (Stone, IAEA, INDC(NDS)-0833, 2021)."], "caution": "Some of these results are doubtful; see the notes after them.", "structure": {"cell": {"a": 7.566, "b": 4.424, "c": 8.788}, "sites": [["Ca", "4c", 0.0281, 0.25, 0.1766], ["Mg", "4c", 0.1425, 0.25, 0.5569], ["Zn", "4c", 0.2716, 0.25, 0.8701]], "relaxed_in": "r²SCAN", "starting_structure": "a calculated one from the Alexandria database"}, "values": {"sites": {"Ca": {"Vzz_1e21_V_per_m2": 1.13, "asymmetry": 0.31, "isotope": "43Ca", "quadrupole_coupling_size_MHz": 1.11, "highest_NQR_line_MHz": 0.236}, "Mg": {"Vzz_1e21_V_per_m2": -0.61, "asymmetry": 0.35, "isotope": "25Mg", "quadrupole_coupling_size_MHz": 2.94, "highest_NQR_line_MHz": 0.862}, "Zn": {"Vzz_1e21_V_per_m2": 1.89, "asymmetry": 0.52, "Vzz_axis": "at 87° to its shortest bond (to Mg)", "isotope": "67Zn", "quadrupole_coupling_size_MHz": 5.59, "highest_NQR_line_MHz": 1.6}}}, "ground_state": {"method": "r²SCAN", "program": "dft", "energy_above_hull_meV_per_atom": 17, "magnetic_order": "none"}, "notes_on_the_results": {"notes": ["At Zn, a coarser mesh of k-points changes the gradient by 13%.", "At Ca and Mg, a coarser mesh of k-points may change the gradient by up to a quarter, or by 0.04 × 10²¹ V/m² where it is small.", "The remaining notes are on the crystal's structure and ground state.", "Learned potentials relaxed some other structures of this formula and put them higher, and DFT didn't calculate them, so one may still be lower."]}, "run_times": {"this_property": ["r²SCAN single point with electric field gradients, 2 runs (12 atoms): 11 s (320 k-points) and 17 s (600 k-points) on 16 vCPUs (AMD EPYC)."]}}